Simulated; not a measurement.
{"formula": "RhSi3P2", "space_group": "P1", "property": "large polarons", "method": {"name": "r²SCAN, by Fröhlich's model and Feynman's solution of it, from the band masses, the Born charges and the vibrations at Γ", "program": "dft", "known_error": "In our tests on six simple semiconductors and halides, the electrons' coupling lay within 20% of the value that follows from measurements in five (listed by Devreese, arXiv:cond-mat/0004497) and was half of it in CuCl (whose measured phonon we took from memory), and holes, edges of d or f bands and compounds of Pb, Bi or Po weren't tested."}, "notes": ["Masses are in electron masses, at the polar phonons' energy from each band edge, and α is the Fröhlich coupling. The model leaves out short-range forces, which can trap a carrier whatever its α.", "Here k is in the reciprocal vectors of the cell that is given."], "caution": "Some of these results are doubtful; see the notes after them.", "values": {"electron_frohlich_coupling": 0.103, "electron_polaron_binding_meV": 4.1, "electron_polaron_mass_m_e": 0.32, "hole_frohlich_coupling": 0.117, "hole_polaron_binding_meV": 4.7, "hole_polaron_mass_m_e": 0.54, "mean_longitudinal_polar_phonon_meV": 40}, "structure": {"cell": {"a": 5.125, "b": 5.528, "c": 7.534, "alpha": 95.21, "beta": 93.19, "gamma": 109.65}, "sites": [["Rh", "1a", 0, 0, 0], ["Rh", "1a", 0.1243, 0.2476, 0.3936], ["Si", "1a", 0.1931, 0.7245, 0.8249], ["Si", "1a", 0.3357, 0.997, 0.2256], ["Si", "1a", 0.4802, 0.2779, 0.6365], ["Si", "1a", 0.6973, 0.6106, 0.083], ["Si", "1a", 0.778, 0.2464, 0.1697], ["Si", "1a", 0.8144, 0.8725, 0.4949], ["P", "1a", 0.3173, 0.3875, 0.8951], ["P", "1a", 0.4303, 0.6513, 0.3089], ["P", "1a", 0.6288, 0.9687, 0.7512], ["P", "1a", 0.9189, 0.523, 0.5692]], "relaxed_in": "r²SCAN", "starting_structure": "a calculated one from the Alexandria database"}, "ground_state": {"method": "r²SCAN", "program": "dft", "energy_above_hull_meV_per_atom": 75, "magnetic_order": "none"}, "notes_on_the_results": {"notes": ["ε∞ is 16.71 and ε₀ is 19.5, and 1/ε∞ − 1/ε₀, as a mean over directions, is 0.00853. The longitudinal polar modes that screen most lie between 26 and 61 meV.", "Electrons, at Γ: the conductivity mass is 0.32, and α uses ⟨√m⟩² = 0.43. Summed over the polar modes, α is 0.10, and with a mean phonon of 40 meV the length √(ħ/2mω) is 14.9 Å. The polaron is bound by 4.1 meV, and its mass is 0.32. With the band's anisotropy, the coupling is taken to add to the polaron's mass as α = 0.14 would in a round band. By direction and band, the masses run from about 0.13 to 1.1 or more, so one mass stands for them only roughly. Another valley at a point near k = (0, −0.49, 0.06), 0.13 eV further from the gap, is left out.", "Holes, at a point near k = (0.35, −0.64, 0.24): the conductivity mass is 0.53, and α uses ⟨√m⟩² = 0.54. Summed over the polar modes, α is 0.12, and with a mean phonon of 40 meV the length √(ħ/2mω) is 13.3 Å. The polaron is bound by 4.7 meV, and its mass is 0.54.", "With so narrow a calculated gap, ε∞ and a light band's mass can be far off, and the polarons' values with them.", "The remaining notes are on the crystal's structure and ground state.", "At its size, the gap in r²SCAN is typically 20 to 40% too narrow, by our tests, and can be under half the real one."]}, "run_times": {"this_property": ["r²SCAN DFPT Γ-point phonons, permittivity and Born charges with their ground state (12 atoms, 120 k-points, 432-point k-mesh for the density and further k-points of its own for the field's response): 4.7 min on 16 vCPUs (Intel Xeon).", "r²SCAN single point with band energies, 5 runs (12 atoms, 120 k-points): from 11 s (bands at 30 k-points) to 50 s (bands at 393 k-points) on 16 vCPUs (Intel Xeon), summing to 1.9 min.", "r²SCAN single point with band energies (12 atoms, 120 k-points, bands at 1 k-point): 36 s on 4 vCPUs (Intel Xeon).", "Together these used 1.8 vCPU-hours."]}}